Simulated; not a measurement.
{"formula": "K2CdO2", "space_group": "Pbcn", "property": "point defect", "of": {"defect": "interstitial K"}, "method": {"name": "HSE06 supercell at one k-point, with the atoms held where r²SCAN left them after a search in PBEsol, and corrected for its size", "program": "VASP 6.6.1, with our DFT code for the band gap and the permittivities, and pydefect 0.10.1 for the correction"}, "notes": ["Charges from +1 to −1 were calculated, in a supercell of 80 atoms whose images lie 12.3 Å apart. There, at one mean-value k-point, away from Γ, VASP relaxed six defect structures with PBEsol, and then, with r²SCAN, the best at each charge that the defect held. A relaxation stops, often at its first step in the second functional, once it is predicted to gain under 4 meV more in the first or 8 meV in the second, and that gain is counted. One that runs out of steps may have up to 50 meV left. The size correction (after Kumagai and Oba) uses a static permittivity of 8.4 to 11.5 by axis.", "Only its likeliest places were calculated, so a lower one may have been missed. Only the nearest neighbours are listed, so longer bonds may be left out.", "The remaining notes are on the crystal's structure and ground state.", "The gap of an oxide of Zn, Cd, In or tetravalent Sn in r²SCAN is often half the real one."], "caution": "Some of these results are doubtful; see the notes after them.", "values": {"host_band_gap_eV": 2.73, "stable_charges": [1, 0], "transition_levels": [{"charges": "+1/0", "above_valence_band_eV": 2.67, "below_conduction_band_eV": 0.06, "kind": "shallow donor"}]}, "structure": {"cell": {"a": 9.974, "b": 6.173, "c": 6.196}, "sites": [["K", "8d", 0.1554, 0.102, 0.1087], ["Cd", "4c", 0, 0.5388, 0.25], ["O", "8d", 0.0992, 0.3003, 0.4794]], "relaxed_in": "r²SCAN", "starting_structure": "a measured one from the Crystallography Open Database"}, "ground_state": {"method": "r²SCAN", "program": "our DFT code", "energy_above_hull_meV_per_atom": 0, "magnetic_order": "none"}, "notes_on_the_results": {"notes": ["VASP then ran HSE06 on two of the defect's structures and on the perfect cell, with the atoms held. Those are the states that were stable in r²SCAN or might become so, and the hybrid hasn't tested any other charge. The valence-band top is the perfect cell's highest level, moved by r²SCAN's step from its k-point to the true top, and the gap of 2.7 eV is HSE06's by our DFT code.", "As the Fermi level rises through the gap, the defect's charge goes from +1 to 0. (+1/0) is shallow: no deeper state of its electron was found, and a hydrogen-like model with a calculated band mass of 0.41 free-electron masses binds it by roughly 0.058 eV. No negative state was found to be stable in the gap.", "Counting from the valence-band top, the study from r²SCAN's energies, in the same gap, has (+1/0) shallow, about 0.058 eV from the conduction-band bottom by a hydrogen-like model.", "At a charge of +1, it has 4 O at 2.55 to 2.76 Å, 2 K at 2.74 to 2.89 Å and 1 Cd at 2.93 Å, and 2 K atoms have moved 1.0 to 1.2 Å away from it.", "In HSE06 some of the charge is in a band at a charge of 0, so that state is left out.", "These further numbers aren't settled. A state at a charge of 0 isn't counted, since some of the charge is in a band. If it is counted, then by HSE06's own states, at +1 and 0, (+1/0) lies 0.20 eV inside the conduction band. The energy of so spread an electron depends on the cell. At its one k-point, the perfect crystal's lowest empty level lies 0.41 eV above the conduction-band bottom, and the electron gains up to 0.09 eV by exchange with itself.", "A shallow level's depth isn't the hybrid's own, since the model takes its mass and permittivity from the study in r²SCAN. HSE06 often makes so wide a gap too narrow, by a few tenths of an eV or, in the widest, by over 2 eV, so levels may lie further from one edge or both than is given, and one just inside the true gap may be missed.", "The remaining notes are on the crystal's structure and ground state.", "Learned potentials relaxed some other structures of this formula and put them higher, and DFT didn't calculate them, so one may still be lower."], "on_the_method": {"known_error": "This sort of defect wasn't checked systematically, but donors' levels deeper than 0.1 eV were 0.3 eV from measured ones on average, and anion vacancies' 0.5 eV."}}, "run_times": {"this_property": ["Our DFT code, r²SCAN single point (20 atoms, 24 k-points): 21 s on 4 vCPUs (Intel Xeon).", "Our DFT code, HSE06 single point (20 atoms, 24 k-points): 69 s on 16 vCPUs (AMD EPYC).", "Our DFT code, r²SCAN single point with band energies (20 atoms, 75 k-points, bands at 4 k-points): 37 s on 4 vCPUs (Intel Xeon).", "Our DFT code, r²SCAN DFPT Γ-point phonons, permittivity and Born charges with their ground state (20 atoms, 36 k-points, further k-points of its own for the field's response): 97 s on 16 vCPUs (AMD EPYC).", "pydefect, finite-size charge corrections, 7 runs: 2 to 3 s each on 4 vCPUs (AMD EPYC), summing to 15 s.", "Its runs, timed or not, include those on the perfect crystal, and the semilocal search for the defect's structures."]}}